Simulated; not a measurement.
{"formula": "Sc3MoO6", "space_group": "R-3", "property": "surface energy and band edges", "of": {"face": "(1 0 -1 1)", "terminations": ["O, with Sc at 0.30 Å beneath it as cut", "O, with Sc at 0.41 Å, O at 0.86 Å, O at 1.37 Å and ScO at 1.53 Å beneath it as cut"]}, "method": {"name": "r²SCAN+U (U = 2.7 eV on Mo) on a slab", "program": "our DFT code"}, "notes": ["The cut breaks 15.5 Sc–O (2.05 to 2.22 Å) and 2.6 Mo–O (2.10 Å) bonds per nm², for the two new faces together.", "The slab's two sides differ, so its energy and stress are their means, and any pair of numbers is in the order of the terminations.", "With a U, the d or f electrons at a face may have several states, and no other was sought.", "The slab is bare and stoichiometric. A learned potential (PET-OMat) chose its cut.", "The remaining notes are on the crystal's structure and ground state.", "In r²SCAN+U, our DFT code puts Mo₂O₃, of which our lists have no measured sample, 0.2 eV per Mo below a mixture of Mo and MoO₂, with the metal at its fitted energy. VASP, whose U acts on other orbitals, puts it 0.1 eV above. So the energy of a reaction in which trivalent Mo changes its valence is unsure by a few tenths of an eV per Mo, which can bear on the energy above the hull.", "The gap in r²SCAN+U may be too narrow, but a U on Mo or W can also open a gap in a crystal that is really a metal.", "r²SCAN+U can choose the wrong magnetic order, or give one to a crystal that really has none."], "caution": "Some of these results are doubtful; see the notes after them.", "values": {"mean_surface_energy_J_per_m2": null, "ionisation_energy_eV": null, "electron_affinity_eV": null}, "structure": {"cell": {"a": 8.915, "c": 10.51}, "sites": [["Sc", "18f", 0.0404, 0.2658, 0.2083], ["Mo", "3a", 0, 0, 0], ["Mo", "3b", 0, 0, 0.5], ["O", "18f", 0.0213, 0.218, 0.4005], ["O", "18f", 0.0273, 0.1875, 0.8674]], "relaxed_in": "r²SCAN+U (U = 2.7 eV on Mo)", "starting_structure": "a calculated one from the Alexandria database", "slab": {"atoms": 120, "thickness_A": 18.7, "surface_cell": {"a": 8.69, "b": 8.91, "gamma": 90.0}}}, "ground_state": {"method": "r²SCAN+U", "program": "our DFT code", "energy_above_hull_meV_per_atom": 18, "magnetic_order": "antiferromagnetic"}, "notes_on_the_results": {"notes": ["As cut, the slab has an electric field inside, from a polar cut or from charge that passes between its sides, and it wasn't relaxed. Another termination of this face needn't have one. Such a field tilts a slab's levels, and makes its energy depend on its thickness. So its figures are unreliable, and none is given as a value."], "on_the_method": {"known_error": "None applies, since it gives no value."}}, "run_times": {"this_property": ["The learned potential PET-OMat, first guess at the structure, which DFT may not use (40 atoms): 12 s on 4 vCPUs (AMD EPYC).", "The learned potential PET-OMat, screening and relaxations of candidate slabs, 5 runs: from 11 s (at most 96 atoms) to 11 min (at most 200 atoms, 9 faces) on 16 vCPUs, summing to 17 min.", "Our DFT code, r²SCAN+U relaxation in a fixed cell, 4 runs (4 k-points, spin-polarised, cell with vacuum): from 2.8 min (80 atoms, 7 steps) to 7.6 min (160 atoms, 6 steps) on 16 vCPUs (AMD EPYC), summing to 23 min.", "Our DFT code, r²SCAN+U relaxation in a fixed cell, 2 runs (spin-polarised, cell with vacuum): 6.9 min (240 atoms, 4 k-points, 5 steps) and 10 min (200 atoms, 6 k-points, 7 steps) on 32 vCPUs (AMD EPYC).", "Our DFT code, r²SCAN+U single point, 3 runs (spin-polarised): from 6 s (40 atoms, 96 k-points) to 14 s (120 atoms, 9 k-points, cell with vacuum) on one H100 GPU, summing to 28 s.", "Our DFT code, r²SCAN+U single point, 12 runs (spin-polarised): from 48 s (40 atoms, 36 k-points) to 20 min (200 atoms, 6 k-points, cell with vacuum) on 16 vCPUs, summing to 62 min.", "Our DFT code, r²SCAN+U single point, 7 runs (spin-polarised): from 6.4 min (40 atoms, 525 k-points) to 79 min (200 atoms, 35 k-points, cell with vacuum) on 32 vCPUs, summing to 3.0 h.", "Our DFT code, r²SCAN+U single point with band energies, 2 runs (spin-polarised, cell with vacuum): 14 min (240 atoms, 4 k-points, bands at 14 k-points) and 19 min (200 atoms, 12 k-points, bands at 17 k-points) on 32 vCPUs (AMD EPYC).", "Our DFT code, r²SCAN+U single point with band energies (40 atoms, 16 k-points, bands at 1 k-point, spin-polarised): 21 s on 4 vCPUs (AMD EPYC 9R45).", "Our DFT code, r²SCAN+U single point with band energies (120 atoms, 9 k-points, bands at 20 k-points, spin-polarised, cell with vacuum): 12 min on 16 vCPUs (AMD EPYC).", "Our DFT code, HSE06 single point with band energies (40 atoms, 16 k-points, bands at 1 k-point, spin-polarised): 79 s on 32 vCPUs (AMD EPYC).", "Our DFT code, PBEsol+U single point (40 atoms, 9 k-points, spin-polarised): 14 s on 4 vCPUs (AMD EPYC 9R45).", "Our DFT code, HSE06 single point (40 atoms, 16 k-points, spin-polarised): 2.6 min on 16 vCPUs (AMD EPYC).", "Our DFT code, HSE06 single point, 3 runs (spin-polarised, cell with vacuum): from 67 min (160 atoms, 1 k-point) to 2.7 h (120 atoms, 4 k-points) on 32 vCPUs, summing to 5.6 h.", "Together these used 333 vCPU-hours and 28 s of an H100.", "These runs were for 6 cuts of its faces together."]}}